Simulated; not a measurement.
{"formula": "NiZrSnS3", "space_group": "Cmcm", "property": "orbital make-up of the electronic states", "method": {"name": "r²SCAN+rVV10, with Löwdin's projections of the states", "program": "our DFT code", "known_error": "In our tests on 61 crystals, our DFT code and VASP agreed within 0.05 eV on a centre and 1 point on a share nine times in ten, but another choice of orbitals often changes a share by 10 to 60% of itself, and typically moves a centre by 0.1 eV, or by 0.3 for an early metal's d and 0.7 for a metal's p."}, "notes": ["Our DFT code projects the states on free atoms' orbitals, made orthogonal by Löwdin's method, and our own script averages over energy, so counts and shares are approximate.", "A shell's centre is the mean energy of the middle 80% of its filled states, over all its element's atoms, and its marks are the means around their 10% and 90% points. Its count includes its share of the bonds, so a formally empty shell has one too.", "Energies are from the Fermi level, and states are counted down to −12 eV, or −17 for Zr 4d, Sn 5s, Sn 5p and S 3p. A shell may have gaps between its marks, so its centre is a mean and needn't be a level. Weight in a distant band can pull a mark far out, and the centre too.", "Densities of states are of both spins, and are converged to about 5%, except beside narrow peaks and in dips. Those at the Fermi level are averaged over about 0.1 eV, so beside a steep edge they take in its tail.", "The rest of the states lies in shells that aren't named, such as most elements' outer s, or in no orbital, as between the atoms. Most metals' empty p shells aren't projected on, so their neighbours' counts and shares take in part of that weight.", "These states are calculated without spin–orbit coupling, which would split Sn 5p."], "caution": "The crystal's structure or ground state is in some doubt; see the notes after the results.", "structure": {"cell": {"a": 3.625, "b": 13.242, "c": 9.728}, "sites": [["Ni", "4c", 0, 0.4406, 0.25], ["Zr", "4a", 0, 0, 0], ["Sn", "4c", 0, 0.7859, 0.25], ["S", "4c", 0, 0.0559, 0.25], ["S", "8f", 0, 0.3641, 0.0425]], "relaxed_in": "r²SCAN+rVV10", "starting_structure": "a calculated one from the Alexandria database"}, "values": {"filled_shells": {"Ni 3d": {"electrons_per_atom": 8.8, "centre_eV": -2.02, "lower_mark_eV": -4.3, "upper_mark_eV": -0.9}, "Zr 4d": {"electrons_per_atom": 2.8, "centre_eV": null, "lower_mark_eV": null, "upper_mark_eV": -1.4}, "Sn 5s": {"electrons_per_atom": 1.9, "centre_eV": -6.5, "lower_mark_eV": -9.2, "upper_mark_eV": -2.4}, "Sn 5p": {"electrons_per_atom": 1.8, "centre_eV": null, "lower_mark_eV": null, "upper_mark_eV": -1.2}, "S 3p": {"electrons_per_atom": 4.6, "centre_eV": -4.28, "lower_mark_eV": -6.4, "upper_mark_eV": -1.7}}, "states_at_the_fermi_level_per_eV_per_atom": 0.064, "mean_states_per_eV_per_atom_in_ranges_from_the_fermi_level": {"−1.5 to 0 eV": 0.57, "−0.3 to 0 eV": 0.1, "0 to 0.3 eV": 0.089, "0 to 1.5 eV": 0.41}, "shares_at_the_fermi_level_percent": {"Zr 4d": 43, "S 3p": 27, "Ni 3d": 22, "Sn 5p": 2, "Sn 5s": 1, "the rest": 5}, "states_at_the_fermi_level_per_eV_per_atom_of_its_element": {"Ni 3d": 0.084, "Zr 4d": 0.16, "Sn 5s": 0.004, "Sn 5p": 0.007, "S 3p": 0.035}}, "ground_state": {"method": "r²SCAN+rVV10", "program": "our DFT code", "energy_above_hull_meV_per_atom": 75, "magnetic_order": "none"}, "notes_on_the_results": {"notes": ["Part of Zr 4d lies far down, among the s bands, which pull its lower mark down to −11.2 eV, and can pull its centre too, which comes out at −4.38 eV, so neither is given as a value.", "Part of Sn 5p lies far down, among the s bands, which pull its lower mark down to −12.4 eV, and can pull its centre too, which comes out at −4.65 eV, so neither is given as a value.", "Within 1.5 eV of the Fermi level the density of states, per eV and atom and averaged over about 0.1 eV, is highest (1.11) at the lower end of that range. Within 1.5 eV of the Fermi level it is lowest (0.058) at +0.05 eV.", "The remaining notes are on the crystal's structure and ground state.", "The ground state's bands, in r²SCAN+rVV10, touch or overlap only slightly, and that functional can close a real gap."]}, "run_times": {"this_property": ["Our DFT code, r²SCAN+rVV10 single point with density of states (12 atoms, 400 k-points, 2,527-point k-mesh for the density of states): 60 s on 16 vCPUs (AMD EPYC)."]}}